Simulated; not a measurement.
{"series": "on α-cristobalite SiO₂(101) with 4.9 single silanols per nm²: first M(NEtMe)₄ binds at O–H and loses NEtMe as HNEtMe; and in this step NH₃ replaces the grafted group's NEtMe with NH₂, releasing HNEtMe", "what_changes": "the central atom M", "about": "These values are gathered from the members' own records, and the series may have further members that aren't given here. A pair of members is compared in the methods that have both. The methods disagree on it if two put it in opposite orders, each by more than any stated margin, and it's otherwise too close to tell if one is within that margin. Signs are counted likewise. A percentage is null where the mean size is within the margin. Agreement between methods doesn't show that they're right.", "quantities": [{"quantity": "the adsorption energy, in eV", "methods_and_checks": ["Plane-wave PAW DFT on slabs in the DFT code, with no zero-point terms. A learned potential proposed the structures, r²SCAN+rVV10 converged them, and any other method is a single point on those. This sort of step missed our check against measurements. Against 4 measured apparent activation energies, of silanes with silica's OH and of water with Al–CH₃, with zero-point terms added, r²SCAN+rVV10 was off by 0.27 eV on average (31% of their mean size), and too low in 2. On the same structures the error was 0.26 eV (30%) in HSE06-D3(BJ), 0.28 eV (33%) in rev-vdW-DF2, 0.48 eV (56%) in RPBE. Of 5 differences over 0.3 eV between those cases, r²SCAN+rVV10 had the right sign in 3, and was off by 0.45 eV (55%) on average. One reference was measured in supercritical CO₂, and one is our slope through two measured rates. No barrier of a metal precursor, or on a nitride, was checked. As a rough test of energies, one molecule's ligand exchanges in r²SCAN+rVV10 released this share of a whole cycle's measured heat, which includes the film's condensation: 72% for Al₂O₃. RPBE has no dispersion term, so can put a state that dispersion binds, as it does a large adsorbed molecule, far too high. The methods' agreement is therefore also counted without it."], "members": [{"member": "Hf", "note": "Its own record lists a doubt.", "r²SCAN+rVV10": -0.79, "HSE06-D3(BJ)": -0.76, "rev-vdW-DF2": -0.75, "RPBE": -0.28, "ωB97M-V": -0.72}, {"member": "Zr", "note": "Its own record lists a doubt. Its largest rise ends at a product far above its lowest.", "r²SCAN+rVV10": -0.81, "HSE06-D3(BJ)": -0.76, "rev-vdW-DF2": -0.75, "RPBE": -0.21, "ωB97M-V": -0.7}], "agreement": {"margin": 0.03, "all methods but RPBE": {"on_each_member's_sign": {"agree": 2, "disagree": 0}, "on_each_pair's_order": {"agree": 0, "disagree": 0, "too_close_to_tell": 1}}, "all methods": {"on_each_member's_sign": {"agree": 2, "disagree": 0}, "on_each_pair's_order": {"agree": 0, "disagree": 0, "too_close_to_tell": 1}}, "HSE06-D3(BJ) against r²SCAN+rVV10": {"on_each_member's_sign": {"agree": 2, "disagree": 0}, "on_each_pair's_order": {"agree": 0, "disagree": 0, "too_close_to_tell": 1}, "mean_difference": 0.04, "mean_absolute_difference_as_percent_of_the_mean_size": 5.0, "mean_absolute_difference_in_changes_between_members_as_percent_of_their_mean_size": null}, "rev-vdW-DF2 against r²SCAN+rVV10": {"on_each_member's_sign": {"agree": 2, "disagree": 0}, "on_each_pair's_order": {"agree": 0, "disagree": 0, "too_close_to_tell": 1}, "mean_difference": 0.05, "mean_absolute_difference_as_percent_of_the_mean_size": 6.3, "mean_absolute_difference_in_changes_between_members_as_percent_of_their_mean_size": null}, "ωB97M-V against r²SCAN+rVV10": {"on_each_member's_sign": {"agree": 2, "disagree": 0}, "on_each_pair's_order": {"agree": 0, "disagree": 0, "too_close_to_tell": 1}, "mean_difference": 0.09, "mean_absolute_difference_as_percent_of_the_mean_size": 11.3, "mean_absolute_difference_in_changes_between_members_as_percent_of_their_mean_size": null}, "RPBE against r²SCAN+rVV10": {"on_each_member's_sign": {"agree": 2, "disagree": 0}, "on_each_pair's_order": {"agree": 0, "disagree": 0, "too_close_to_tell": 1}, "mean_difference": 0.555, "mean_absolute_difference_as_percent_of_the_mean_size": 69.4, "mean_absolute_difference_in_changes_between_members_as_percent_of_their_mean_size": null}}}, {"quantity": "the reaction energy, in eV", "methods_and_checks": ["Plane-wave PAW DFT on slabs in the DFT code, with no zero-point terms. A learned potential proposed the structures, r²SCAN+rVV10 converged them, and any other method is a single point on those. This sort of step missed our check against measurements. Against 4 measured apparent activation energies, of silanes with silica's OH and of water with Al–CH₃, with zero-point terms added, r²SCAN+rVV10 was off by 0.27 eV on average (31% of their mean size), and too low in 2. On the same structures the error was 0.26 eV (30%) in HSE06-D3(BJ), 0.28 eV (33%) in rev-vdW-DF2, 0.48 eV (56%) in RPBE. Of 5 differences over 0.3 eV between those cases, r²SCAN+rVV10 had the right sign in 3, and was off by 0.45 eV (55%) on average. One reference was measured in supercritical CO₂, and one is our slope through two measured rates. No barrier of a metal precursor, or on a nitride, was checked. As a rough test of energies, one molecule's ligand exchanges in r²SCAN+rVV10 released this share of a whole cycle's measured heat, which includes the film's condensation: 72% for Al₂O₃. RPBE has no dispersion term, so can put a state that dispersion binds, as it does a large adsorbed molecule, far too high. The methods' agreement is therefore also counted without it."], "members": [{"member": "Hf", "note": "Its own record lists a doubt.", "r²SCAN+rVV10": -0.06, "HSE06-D3(BJ)": -0.09, "rev-vdW-DF2": -0.08, "RPBE": -0.64, "ωB97M-V": -0.03}, {"member": "Zr", "note": "Its own record lists a doubt. Its largest rise ends at a product far above its lowest.", "r²SCAN+rVV10": -0.04, "HSE06-D3(BJ)": -0.06, "rev-vdW-DF2": -0.06, "RPBE": -0.61, "ωB97M-V": -0.02}], "agreement": {"margin": 0.03, "all methods but RPBE": {"on_each_member's_sign": {"agree": 0, "disagree": 0, "too_close_to_tell": 2}, "on_each_pair's_order": {"agree": 0, "disagree": 0, "too_close_to_tell": 1}}, "all methods": {"on_each_member's_sign": {"agree": 0, "disagree": 0, "too_close_to_tell": 2}, "on_each_pair's_order": {"agree": 0, "disagree": 0, "too_close_to_tell": 1}}, "HSE06-D3(BJ) against r²SCAN+rVV10": {"on_each_member's_sign": {"agree": 2, "disagree": 0}, "on_each_pair's_order": {"agree": 0, "disagree": 0, "too_close_to_tell": 1}, "mean_difference": -0.025, "mean_absolute_difference_as_percent_of_the_mean_size": 50.0, "mean_absolute_difference_in_changes_between_members_as_percent_of_their_mean_size": null}, "rev-vdW-DF2 against r²SCAN+rVV10": {"on_each_member's_sign": {"agree": 2, "disagree": 0}, "on_each_pair's_order": {"agree": 0, "disagree": 0, "too_close_to_tell": 1}, "mean_difference": -0.02, "mean_absolute_difference_as_percent_of_the_mean_size": 40.0, "mean_absolute_difference_in_changes_between_members_as_percent_of_their_mean_size": null}, "ωB97M-V against r²SCAN+rVV10": {"on_each_member's_sign": {"agree": 0, "disagree": 0, "too_close_to_tell": 2}, "on_each_pair's_order": {"agree": 0, "disagree": 0, "too_close_to_tell": 1}, "mean_difference": 0.025, "mean_absolute_difference_as_percent_of_the_mean_size": 50.0, "mean_absolute_difference_in_changes_between_members_as_percent_of_their_mean_size": null}, "RPBE against r²SCAN+rVV10": {"on_each_member's_sign": {"agree": 2, "disagree": 0}, "on_each_pair's_order": {"agree": 0, "disagree": 0, "too_close_to_tell": 1}, "mean_difference": -0.575, "mean_absolute_difference_as_percent_of_the_mean_size": 1150.0, "mean_absolute_difference_in_changes_between_members_as_percent_of_their_mean_size": null}}}]}